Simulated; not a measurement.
{"formula": "AuCl", "space_group": "I4_1/amd", "property": "relaxed structure and formation energy", "method": {"name": "r²SCAN+rVV10", "program": "our DFT code", "known_error": "On crystals of molecules or chains in our tests, it missed measured formation enthalpies by 0.07 eV per atom and volumes by 3% on average. Its competing phases and elements may have used one too. Put on one zero, their energies agreed within 0.13 meV per atom in nine of ten, but about one magnetic run in fifty ended in another state."}, "notes": ["A learned potential took the relaxation's first steps, and DFT finished it. No distortion of lower symmetry was looked for, except any that an order of spins or orbitals brings, so the crystal may be unstable against one.", "The values with spin–orbit coupling rest on a further run, with no atom moved. All the others leave it out. In our tests on six compounds, our DFT code and VASP differed by 0.01 eV per atom on average in the coupling's effect on the formation energy.", "The hull is built from a list of measured and predicted phases of these elements, in the same method. Most of those were relaxed by a learned potential and then loosely by DFT, which in a few left the potential's cell as it was.", "In our tests the cohesive energies of 22 transition metals missed by 0.4 eV per atom on average, and a compound carries its elements' errors in proportion.", "The formation energy is relative to fcc Au and Cl₂ molecules.", "In our tests on compounds of Rh, Ir, Pd, Pt or Au with oxygen or a halogen, the gap in r²SCAN+rVV10 was typically 30 to 50% narrower than HSE06's, which may itself be too wide.", "With spin–orbit coupling a gap in r²SCAN+rVV10 is usually too narrow, so it needn't be nearer the real one than the gap without."], "structure": {"origin_choice": 2, "cell": {"a": 6.723, "c": 8.588}, "sites": [["Au", "8c", 0, 0, 0], ["Cl", "8e", 0, 0.25, 0.1844]], "relaxed_in": "r²SCAN+rVV10", "before_relaxation": {"source": "a calculated one from the Materials Project", "space_group": "I4_1/amd", "origin_choice": 2, "cell": {"a": 6.904, "c": 8.641}, "sites": [["Au", "8c", 0, 0, 0], ["Cl", "8e", 0, 0.25, 0.177]]}}, "values": {"formation_energy_eV_per_atom": -0.307, "energy_above_hull_meV_per_atom": 9, "cohesive_energy_eV_per_atom": 2.87, "band_gap_eV": 1.74, "gap_is_direct": true, "least_direct_gap_eV": 1.74, "density_g_per_cm3": 7.95, "volume_Å3_per_atom": 24.26, "magnetic_order": "none", "formation_energy_with_spin_orbit_eV_per_atom": -0.28, "band_gap_with_spin_orbit_eV": 1.38, "least_direct_gap_with_spin_orbit_eV": 1.38, "dimensions_of_bonding": 1, "is_polar": false, "nearest_neighbours_Å": {"Au–Cl": 2.31}, "neighbours": {"Au": "2 Cl at 2.31 Å (180° apart)", "Cl": "2 Au at 2.31 Å (93° apart)"}, "shortest_distances_of_other_pairs_Å": {"Au–Au": 3.2}, "lowest_mixture_of_other_formulas": [{"formula": "AuCl2", "space_group": "P-1", "share_of_atoms": 0.75, "formation_energy_eV_per_atom": -0.421, "structure_is_from": "the Materials Project"}, {"formula": "Au", "share_of_atoms": 0.25}], "energy_above_that_mixture_meV_per_atom": 9}, "measured": ["Measured: cohesive energy 526 kJ/mol (heats of formation).", "Measured: cohesive energy 129.2 kcal/mol (298 K).", "Measured: density 7.8 g/cm³ (293 K, pycnometry).", "Measured: density 7.6 g/cm³.", "Measured: density 7.81 g/cm³ (tetragonal).", "Measured: formation enthalpy -35 kJ/mol (298 K, thermochemical tables).", "Measured: formation enthalpy -35.2 kJ/mol, or -0.182 eV/atom (298 K).", "Measured: formation enthalpy -34.7 kJ/mol (298.15 K)."], "notes_on_the_results": {"notes": ["The strongest bonds, judged by their lengths, form chains, and the shortest contact between those is Au–Au at 3.20 Å.", "Another structure of this formula, one from the Materials Project in space group P4_2/ncm, lies 9 meV per atom above the crystal.", "The relaxed crystal is itself among the listed phases, one from the Materials Project, and the Materials Project or the COD lists a sample in its space group.", "No moments survive from a start with parallel spins.", "The band gap is direct, at Γ."]}, "run_times": {"relaxation_and_ground_state": ["Our DFT code, r²SCAN+rVV10 single point, 2 runs (8 atoms): 6 s (3×3×3 k-mesh) and 8 s (75 k-points, spin-polarised) on 4 vCPUs (AMD EPYC).", "Our DFT code, r²SCAN+rVV10 relaxation (8 atoms, 75 k-points, 6 steps): 10 s on 4 vCPUs (AMD EPYC).", "Our DFT code, r²SCAN+rVV10 relaxation (8 atoms, 192 k-points, 4 steps): 8 s on 16 vCPUs (AMD EPYC).", "Our DFT code, r²SCAN+rVV10 single point with band energies, 2 runs (8 atoms, 75 k-points): 6 s (bands at 3 k-points) and 11 s (bands at 59 k-points) on 4 vCPUs (AMD EPYC).", "Our DFT code, r²SCAN+rVV10+SOC single point with band energies (8 atoms, 3×3×3 k-mesh, bands at 8 k-points): 9 s on 4 vCPUs (AMD EPYC).", "Our DFT code, r²SCAN+rVV10+SOC single point with band energies (8 atoms, 3×3×3 k-mesh, with a search for the band edges over many further k-points): 7 s on 16 vCPUs (AMD EPYC).", "Together these used 7.3 vCPU-minutes."]}}